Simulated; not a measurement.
{"formula": "NiFe3Cr2(PO4)6", "space_group": "P1", "property": "refractive index and optical absorption", "method": {"name": "r²SCAN+U by independent particles, moved to HSE06's gap, without excitons, local fields, phonons or spin–orbit coupling", "program": "dft", "known_error": "We have no test on magnets, and in our tests on 54 other crystals with direct gaps over 1.2 eV, it missed the refractive index measured below the gap by 3% on average."}, "notes": ["HSE06 can hold up moments and open a false gap in a compound that is really a metal, as many with one d electron or a mixed valence are.", "The onsets share the error of HSE06's gap. In our tests on 44 magnetic insulators of 3d metals, HSE06 missed the measured gap, mostly an edge of absorption, by 0.7 eV on average, and was usually too wide.", "The remaining notes are on the crystal's structure and ground state.", "In our tests on oxides, the gap in r²SCAN with a U missed measured ones by 0.5 eV on average, and was about as often too wide as too narrow.", "r²SCAN+U can choose the wrong magnetic order, or give one to a crystal that really has none.", "With a U, an order of the d orbitals can distort a crystal far more than it really does."], "caution": "Some of these results are doubtful; see the notes after them.", "structure": {"cell": {"a": 8.266, "b": 8.271, "c": 8.296, "alpha": 62.26, "beta": 61.85, "gamma": 62.2}, "sites": [["Ni", "1a", 0, 0, 0], ["Fe", "1a", 0.2949, 0.2883, 0.2871], ["Fe", "1a", 0.4998, 0.4954, 0.496], ["Fe", "1a", 0.8005, 0.788, 0.7826], ["Cr", "1a", 0.1471, 0.1436, 0.1387], ["Cr", "1a", 0.6493, 0.6413, 0.6407], ["P", "1a", 0.1028, 0.6962, 0.3884], ["P", "1a", 0.1954, 0.5934, 0.892], ["P", "1a", 0.3973, 0.0902, 0.6903], ["P", "1a", 0.6001, 0.8932, 0.1903], ["P", "1a", 0.698, 0.3924, 0.0875], ["P", "1a", 0.8991, 0.1924, 0.5931], ["O", "1a", 0.0446, 0.6255, 0.8164], ["O", "1a", 0.0533, 0.2074, 0.3863], ["O", "1a", 0.0823, 0.9003, 0.2373], ["O", "1a", 0.1438, 0.7488, 0.9689], ["O", "1a", 0.159, 0.5366, 0.3124], ["O", "1a", 0.2145, 0.387, 0.0444], ["O", "1a", 0.2443, 0.0757, 0.895], ["O", "1a", 0.2543, 0.6616, 0.4642], ["O", "1a", 0.3247, 0.1313, 0.5343], ["O", "1a", 0.3952, 0.0419, 0.2044], ["O", "1a", 0.4011, 0.5822, 0.736], ["O", "1a", 0.4705, 0.2487, 0.645], ["O", "1a", 0.5502, 0.3067, 0.1277], ["O", "1a", 0.5542, 0.8877, 0.703], ["O", "1a", 0.5941, 0.7369, 0.3909], ["O", "1a", 0.6398, 0.4723, 0.2444], ["O", "1a", 0.6568, 0.8174, 0.0318], ["O", "1a", 0.7084, 0.5476, 0.8857], ["O", "1a", 0.7425, 0.3971, 0.5751], ["O", "1a", 0.7505, 0.9744, 0.1571], ["O", "1a", 0.825, 0.0366, 0.6325], ["O", "1a", 0.8982, 0.7018, 0.5429], ["O", "1a", 0.9033, 0.2439, 0.0759], ["O", "1a", 0.9681, 0.1543, 0.7486]], "relaxed_in": "r²SCAN+U (U = 2.4 eV on Ni, 2.5 eV on Fe and 1 eV on Cr)", "starting_structure": "a calculated one from the Materials Project"}, "values": {"refractive_index_at_long_wavelengths": 2.05, "electronic_permittivity": 4.19, "refractive_index_at_589_nm": 1.36, "refractive_index_at_589_nm_by_polarisation": {"at 41° from a": 1.03, "nearly perpendicular to the ac plane": 1.3, "at 13° from c": 1.74}, "birefringence_at_long_wavelengths": 0.249, "birefringence_at_589_nm": 0.706, "abbe_number": null, "onset_of_direct_absorption_at_1_per_μm_eV": 1.53, "onset_above_band_gap_eV": 0.0, "onset_of_direct_absorption_at_10_per_μm_eV": 1.55, "direct_absorption_at_589_nm_per_μm": 9.1, "efficiency_of_an_ideal_solar_cell_0.5_μm_thick_by_direct_absorption_percent": 30.8}, "ground_state": {"method": "r²SCAN+U", "program": "dft", "energy_above_hull_meV_per_atom": 75, "magnetic_order": "antiferromagnetic", "kind_of_order_is_decided_in_this_method": false}, "notes_on_the_results": {"notes": ["Every transition is moved up by 1.20 eV, which makes the least direct gap 1.53 eV, as in HSE06. That is also its band gap.", "The transition across r²SCAN+U's least direct gap is forbidden or nearly so: its Kane energy 2|p|²/m is under 0.01 eV. No transition at that point up to 3.0 eV higher has a mean Kane energy of 1 eV. But absorption is strong just above that gap, so the transition across the least direct gap doesn't describe the edge.", "The polarisations' onsets lie close together: their spread, from where one reaches 1 per μm to where all do, is 0.01 eV.", "Up to 9 eV, the mean ε₂, smoothed by 0.1 eV, has peaks of 4.6 at 1.7 eV and 2.5 at 5.7 eV.", "Light of 589 nm lies above the direct gap, so the index there is the real part of a complex one, which we haven't tested and which can change fast with the wavelength. The mean index rises by 0.1511 from 656 to 486 nm, for an Abbe number of 2.4, which doesn't count, since the crystal absorbs at or near those wavelengths.", "Sunlight (AM1.5G) offers 28.1 mA/cm² above the band gap of 1.53 eV, of which a film 500 nm thick on a mirror, with no reflection at its front, absorbs 27.3. With only the radiative loss of a perfect absorber with that gap, a film's efficiency would be 30.8%. That is as uncertain as the absorption near the edge.", "The shift exceeds the gap that it corrects, so the strength of the absorption near the edge is uncertain. Where that absorption is strong, the index is uncertain too, even at long wavelengths. In a magnet one shift for all transitions is crude, and those within an ion's own shell, which colour many such crystals, are missing.", "The remaining notes are on the crystal's structure and ground state.", "The crystal's relaxation began in space group R3 with 36 atoms in the primitive cell, and didn't keep that symmetry.", "The magnetic order is undecided, since the lowest states are too close to rank with confidence.", "Against the structure on which the magnetic orders were first compared, the lowest one's relaxation shifts atoms by up to 0.16 Å."]}, "run_times": {"this_property": ["HSE06 single point with band energies (72 atoms, 6 k-points, bands at 7 k-points, spin-polarised): 4.6 min on 32 vCPUs (AMD EPYC).", "r²SCAN+U single point with independent-particle optics (72 atoms, 64 k-points, 519 bands, k·p interpolation between the k-points, spin-polarised): 21 min on 16 vCPUs (Intel Xeon).", "r²SCAN+U single point with independent-particle optics (72 atoms, 64 k-points, 1 k-point for the optics, 140 empty bands, spin-polarised): 37 min on 16 vCPUs (AMD EPYC).", "Together these used 18 vCPU-hours."]}}